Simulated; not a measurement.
{"formula": "Sr2RhO3", "space_group": "Immm", "property": "relaxed structure and formation energy", "method": {"name": "r²SCAN", "program": "dft", "known_error": "On oxides and halides in our tests, it missed measured formation enthalpies by 0.07 eV per atom and volumes by 1% on average. Its competing phases and elements may have used any of our builds. Put on one zero, their energies agreed within 0.13 meV per atom in nine of ten, but about one magnetic run in fifty ended in another state."}, "notes": ["A learned potential took the relaxation's first steps, and DFT finished it. No distortion of lower symmetry was looked for, except any that an order of spins or orbitals brings, so the crystal may be unstable against one.", "The hull is built from a list of measured and predicted phases of these elements, in the same method. Most of those were relaxed by a learned potential and then loosely by DFT, which in a few left the potential's cell as it was.", "In our tests the cohesive energies of 22 transition metals missed by 0.4 eV per atom on average, and a compound carries its elements' errors in proportion.", "A label such as O1 counts that element's sites, in the structure's order.", "The formation energy is relative to fcc Sr (ferromagnetic in r²SCAN, unlike the real metal; the moments lower that metal by about 8 meV per Sr atom), fcc Rh and O₂ molecules.", "Our list of phases has no other structure of this formula, so none was compared.", "Its gap is called direct or indirect in the zone of the magnetic cell, which is 4 times as large as the crystal's primitive cell and folds its bands.", "The calculation leaves out spin–orbit coupling, which is strong on Rh, and can change or remove the moments, and with them the order and any gap.", "r²SCAN can choose the wrong magnetic order, or give one to a crystal that really has none."], "caution": "Some of these results are doubtful; see the notes after them.", "structure": {"cell": {"a": 3.61, "b": 3.837, "c": 12.987}, "sites": [["Sr", "4i", 0, 0, 0.3511], ["Rh", "2a", 0, 0, 0], ["O", "2d", 0.5, 0, 0.5], ["O", "4i", 0, 0, 0.1609]], "relaxed_in": "r²SCAN", "before_relaxation": {"source": "a calculated one from the Alexandria database", "space_group": "Immm", "cell": {"a": 3.651, "b": 3.866, "c": 13.141}, "sites": [["Sr", "4i", 0, 0, 0.3507], ["Rh", "2a", 0, 0, 0], ["O", "2d", 0.5, 0, 0.5], ["O", "4i", 0, 0, 0.1615]]}}, "values": {"formation_energy_eV_per_atom": -2.289, "energy_above_hull_meV_per_atom": 14, "cohesive_energy_eV_per_atom": 5.21, "band_gap_eV": 0.21, "gap_is_direct": true, "least_direct_gap_eV": 0.21, "density_g_per_cm3": 6.02, "volume_Å3_per_atom": 14.99, "magnetic_order": "antiferromagnetic", "kind_of_order_is_decided_in_this_method": true, "net_moment_μB_per_formula_unit": 0.0, "dimensions_of_bonding": 3, "is_polar": false, "nearest_neighbours_Å": {"Rh–O": 1.92, "Sr–O": 2.47}, "neighbours": {"Sr": "7 O (1 at 2.47, 4 at 2.64 and 2 at 2.65 Å)", "Rh": "4 O (2 at 1.92 and 2 at 2.09 Å) [RhO₄ square]", "O1": "2 Rh at 1.92 Å (180° apart) and 4 Sr at 2.65 Å", "O2": "1 Rh at 2.09 Å and 5 Sr (1 at 2.47 and 4 at 2.64 Å)"}, "shortest_distances_of_other_pairs_Å": {"Sr–Rh": 3.27, "Sr–Sr": 3.61, "Rh–Rh": 3.61}, "lowest_mixture_of_other_formulas": [{"formula": "Sr4RhO6", "space_group": "R-3c", "share_of_atoms": 0.917, "formation_energy_eV_per_atom": -2.512, "structure_is_from": "the Materials Project"}, {"formula": "Rh", "share_of_atoms": 0.083}], "energy_above_that_mixture_meV_per_atom": 14}, "notes_on_the_results": {"notes": ["Through its 7 O, Sr shares faces with 2 Sr, edges with 7 Sr and 4 Rh, and corners with 6 Sr and 1 Rh. Through its 4 O, Rh shares edges with 8 Sr, and corners with 2 Sr and 2 Rh (Rh–O–Rh 180°).", "The relaxed crystal is itself among the listed phases, one from Alexandria.", "In its magnetic order, a distortion shifts atoms by up to 0.02 Å, which is averaged out in the structure that is given. Before that averaging, Rh has 4 O (1 at 1.90, 1 at 1.94 and 2 at 2.09 Å).", "Without a U, the gap in r²SCAN of a compound with moments on an open d shell can be several times too narrow."]}, "run_times": {"relaxation_and_ground_state": ["The learned potential PET-MAD, first guess at the structure, which DFT may not use (6 atoms): 14 s on 4 vCPUs (AMD EPYC).", "r²SCAN single point, 9 runs: from 5 s (6 atoms, 100 k-points, spin-polarised) to 16 s (12 atoms, 168 k-points, spin-polarised, light settings) on 4 vCPUs, summing to 94 s.", "r²SCAN single point, 7 runs (spin-polarised): from 8 s (12 atoms, 200 k-points, light settings) to 29 s (24 atoms, 120 k-points, light settings) on 16 vCPUs (AMD EPYC), summing to 2.0 min.", "r²SCAN relaxation, 2 runs (6 atoms, spin-polarised): 17 s (392 k-points, 5 steps) and 19 s (1,125 k-points, 4 steps) on 4 vCPUs.", "r²SCAN relaxation, 2 runs (spin-polarised): 11 s (12 atoms, 480 k-points, 4 steps) and 30 s (24 atoms, 144 k-points, 5 steps) on 16 vCPUs (AMD EPYC).", "r²SCAN single point with band energies, 2 runs (24 atoms, 120 k-points, spin-polarised): 36 s (bands at 52 k-points) and 71 s (bands at 112 k-points) on 16 vCPUs (AMD EPYC).", "Together these used 81 vCPU-minutes."]}}